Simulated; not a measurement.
{"formula": "RbTlH2Cl4", "space_group": "I422", "property": "refractive index and optical absorption", "method": {"name": "r²SCAN with spin–orbit coupling, by independent particles, with the shift that would give HSE06's gap without the coupling, and without excitons, local fields or phonons", "program": "dft", "known_error": "In our tests it missed 15 measured gaps of compounds of Tl, Pb or Bi by 0.4 eV on average, mostly too low, and eight refractive indices were 4% too high."}, "notes": ["Each transition is smeared by 0.1 eV, which limits how well an onset is placed.", "In our tests on five halides of Tl or Pb, HSE06's gap with the coupling was 0.4 to 1.0 eV narrower than the measured one.", "The remaining notes are on the crystal's structure and ground state.", "Without spin–orbit coupling, the gap in r²SCAN+rVV10 of a halide of Tl or Pb is typically about 10% too narrow.", "With spin–orbit coupling a gap in r²SCAN+rVV10 is usually too narrow, so it needn't be nearer the real one than the gap without."], "values": {"refractive_index_at_long_wavelengths": 1.8, "electronic_permittivity": 3.23, "refractive_index_at_589_nm": 1.84, "refractive_index_at_589_nm_by_polarisation": {"across c": 1.87, "along c": 1.78}, "birefringence_at_long_wavelengths": 0.088, "birefringence_at_589_nm": 0.092, "abbe_number": 27, "onset_of_direct_absorption_at_1_per_μm_eV": 4.55, "onset_above_band_gap_eV": 0.08, "onset_of_direct_absorption_at_10_per_μm_eV": 5.06, "direct_absorption_at_589_nm_per_μm": 0, "efficiency_of_an_ideal_solar_cell_0.5_μm_thick_by_direct_absorption_percent": 0.0}, "structure": {"cell": {"a": 7.017, "c": 7.941}, "sites": [["Rb", "2a", 0, 0, 0], ["Tl", "2b", 0, 0, 0.5], ["H", "4d", 0, 0.5, 0.25], ["Cl", "8j", 0.1567, 0.6567, 0.25]], "relaxed_in": "r²SCAN+rVV10", "starting_structure": "a guess, made by putting other elements into another crystal's structure, and relaxing or resizing it with learned potentials"}, "ground_state": {"method": "r²SCAN+rVV10", "program": "dft", "energy_above_hull_meV_per_atom": 1, "magnetic_order": "none"}, "notes_on_the_results": {"notes": ["Every transition is moved up by 0.47 eV, which without the coupling would make the least direct gap 5.26 eV, as in HSE06. The coupling narrows r²SCAN's least direct gap by 0.70 eV, to 4.08 eV, which the shift makes 4.55 eV. It narrows r²SCAN's band gap by 0.63 eV, and the same change turns the 5.10 eV in HSE06 into 4.47 eV.", "The polarisations' onsets lie close together: their spread, from where one reaches 1 per μm to where all do, is 0.01 eV.", "Up to 12 eV, the mean ε₂, smoothed by 0.1 eV, has peaks of 2.7 at 5.5 eV, 3.3 at 6.4 eV, 7.1 at 8.9 eV and 3.0 at 10.3 eV.", "Without the coupling, by the same functional and shift, absorption would reach 1 per μm at 5.29 eV, which is 0.19 eV above its band gap of 5.10 eV; the spread between polarisations would be 0.22 eV; the index at 589 nm would be 1.82; the Abbe number would be 30.3; a film's efficiency would be 0.0%."]}, "run_times": {"this_property": ["r²SCAN single point, 2 runs (8 atoms): 6 s (75 k-points) and 7 s (192 k-points) on 4 vCPUs (AMD EPYC).", "r²SCAN single point with band energies, 3 runs (8 atoms, 75 k-points): from 5 s (bands at 15 k-points) to 12 s (bands at 59 k-points) on 4 vCPUs (AMD EPYC), summing to 24 s.", "HSE06 single point with band energies (8 atoms, 3×3×3 k-mesh, bands at 4 k-points): 9 s on 16 vCPUs (AMD EPYC).", "r²SCAN+SOC single point with band energies (8 atoms, 75 k-points, with a search for the band edges over many further k-points): 10 s on 16 vCPUs (AMD EPYC).", "r²SCAN+SOC single point with independent-particle optics (8 atoms, 5×5×5 k-mesh, 25×25×25 k-mesh for the optics, 126 bands): 6.7 min on 16 vCPUs (AMD EPYC).", "r²SCAN single point with independent-particle optics (8 atoms, 5×5×5 k-mesh, 25×25×25 k-mesh for the optics, 63 bands): 69 s on 16 vCPUs (AMD EPYC).", "r²SCAN single point with independent-particle optics (8 atoms, 5×5×5 k-mesh, 63 bands, k·p interpolation between the k-points): 26 s on 4 vCPUs (AMD EPYC).", "Together these used 2.2 vCPU-hours."]}}